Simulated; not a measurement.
{"formula": "ScAu7Zn5", "space_group": "Imm2", "property": "optical response and colour of a metal", "method": {"name": "r²SCAN", "program": "dft", "known_error": "In our tests on 21 metals, its reflectance near 633 nm missed the measured one by 4 percentage points in the median, but by 19 to 28 in copper, TiN and AuAl₂, and in an earlier test by 38 in VN."}, "notes": ["The spectrum is that of independent particles, without local fields or spin–orbit coupling. The free electrons' damping isn't calculated, but taken as 0.1 eV. The transitions between bands are smeared by 0.1 eV, and their lifetimes, which would smooth peaks and dips, are left out.", "A reflectance is a flat surface's at normal incidence, and the colour is that of its mirror reflection in daylight. They and ε are means over polarisations. The film is free-standing and has that mean ε, and the sunlight is AM1.5G. The sphere is far smaller than the wavelength, and a value for a range is a mean over photon energy.", "r²SCAN puts the filled d bands of Au too high, so any transitions from them begin too low, in a true metal by some tenths of an eV.", "The lowest plasmon is taken as the first energy at which ε₁ rises through zero with an ε₂ under 2, or under 5 if that zero is sharp."], "values": {"unscreened_plasma_energy_of_free_electrons_eV": 4.87, "least_unscreened_plasma_energy_over_polarisations_eV": 4.59, "polarisation_of_plasmon_and_onset": "along c", "lowest_plasmon_eV": null, "interband_onset_eV": null, "reflectance_percent": {"450 nm": 60, "550 nm": 66, "633 nm": 71, "650 nm": 72}, "permittivity_at_633_nm": {"ε1": -14, "ε2": 17}, "interband_ε2": {"0.5 eV": 145, "0.75 eV": 87, "1 eV": 53, "1.25 eV": 34, "1.5 eV": 27, "2 eV": 16, "3 eV": 11, "5 eV": 4.9}, "plasmonic_quality_−ε1/ε2_at_633_nm": 0.84, "colour_CIELAB": {"L*": 85, "a*": 1, "b*": 4, "C*": 5}, "sunlight_absorbed_by_an_opaque_piece_percent": 28, "daylight_through_a_10_nm_film_percent": 25, "width_of_hyperbolic_range_eV": 0.0, "absorption_of_a_small_sphere_in_water_um2_per_um3": {"400 to 700 nm": 17, "700 to 1350 nm": 3.2}, "mean_interband_ε2_from_800_to_2500_nm": 62}, "structure": {"cell": {"a": 5.265, "b": 9.203, "c": 8.988}, "sites": [["Sc", "2a", 0, 0, 0], ["Au", "2a", 0, 0, 0.3258], ["Au", "2a", 0, 0, 0.6627], ["Au", "2b", 0, 0.5, 0.2656], ["Au", "4d", 0, 0.324, 0.5187], ["Au", "4d", 0, 0.3236, 0.0031], ["Zn", "2b", 0, 0.5, 0.755], ["Zn", "8e", 0.2509, 0.2493, 0.7606]], "relaxed_in": "r²SCAN", "starting_structure": "a calculated one from the Alexandria database"}, "ground_state": {"method": "r²SCAN", "program": "dft", "energy_above_hull_meV_per_atom": 57, "magnetic_order": "none"}, "notes_on_the_results": {"notes": ["The free electrons' plasma energy is 4.87 eV (4.9 along a, 4.6 along b and 5.1 along c). The plasmon is given for light polarised along c, where the crystal conducts best. That polarisation's ε₁ first rises through zero at 9.58 eV, but with an ε₂ of 2.5 that is too damped to count as a plasmon. With such a loss a zero counts only if its width is under a fifth of its energy, and this one's width is more than that energy. That polarisation has no plasmon up to 22 eV.", "For light polarised along c, the ε₂ of the transitions between bands is already over 1 at 0.3 eV, the lowest energy that is looked at, so no onset is given.", "At 633 nm, depending on the polarisation, it reflects 72% along a, 66% along b and 75% along c, a contrast of 8 points by the unrounded values.", "The absorption of a small sphere of it in water has no strong, clear peak between 0.5 and 5 eV, but rises to 108 μm² per μm³ by 5 eV. The sphere's plasmon needs ε₁ near −3.5 and a small ε₂.", "From 7.50 eV to 7.92 eV, ε₁ is negative for one polarisation and positive for another. But to count as hyperbolic it has to be larger in size than ε₂ in both, and no such range is 0.05 eV wide. Within that stretch it comes nearest at 7.67 eV, where ε is 0.14 + 2.9i along a, 0.00 + 3.0i along b and −0.15 + 3.0i along c."]}, "run_times": {"this_property": ["r²SCAN single point with independent-particle optics (13 atoms, 320 k-points, 80-point k-mesh for the optics, 174 bands, k·p interpolation between the k-points): 3.6 min on 4 vCPUs (Intel Xeon)."]}}